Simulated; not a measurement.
{"formula": "CaAu5", "space_group": "F-43m", "property": "electron–phonon coupling and superconductivity", "method": {"name": "Harmonic phonons and their coupling to the electrons by linear response in PBEsol, with spin–orbit coupling, and then the isotropic Eliashberg equations, with an assumed μ* of 0.13, the conventional value (arXiv:cond-mat/9604124), which we take at the phonons' root mean square energy", "program": "our DFT code", "known_error": "In our tests on 11 heavy superconductors it gave 0.4 to 3.4 times the measured transition temperatures, and typically 0.8 times."}, "notes": ["The mesh of phonons stands for a supercell 13 Å wide. The electrons' smearing of 0.4 eV, with which the phonons were calculated, can hide a weak charge-density wave. For the sums over the Fermi surface, the phonons and their coupling were interpolated onto a much denser mesh.", "A transition temperature of zero means that none was found down to 0.1 K.", "Our own script gets the gap at 0 K, which is Δ and not 2Δ, from the isotropic transition by Mitrović's fit, the coherence length from that gap, and the penetration depth from λ and the plasma energy, as means over directions for a crystal without defects.", "It's in PBEsol since we don't run r²SCAN's linear response with spin–orbit coupling."], "caution": "Some of these results are doubtful; see the notes after them.", "structure": {"cell": {"a": 7.794}, "sites": [["Ca", "4a", 0, 0, 0], ["Au", "4c", 0.25, 0.25, 0.25], ["Au", "16e", 0.6247, 0.6247, 0.6247]], "relaxed_in": "r²SCAN", "starting_structure": "a calculated one from the Materials Project"}, "values": {"electron_phonon_coupling_lambda": 0.41, "lambda_by_the_element_that_moves": {"Ca": 0.02, "Au": 0.39}, "three_lowest_branches_share_of_lambda_percent": 35, "most_strongly_coupled_share_of_the_zone_that_gives_half_of_lambda_percent": 46, "superconducting_temperature_K": 0.12, "superconducting_temperature_at_other_mu_star_K": {"0.10": 0.27, "0.16": 0}, "superconducting_temperature_anisotropic_K": 0.12, "superconducting_temperature_by_mcmillans_formula_K": 0.14, "superconducting_temperature_by_allen_and_dynes_formula_K": 0.14, "superconducting_gap_meV": 0.019, "london_penetration_depth_nm": 55, "coherence_length_nm": 5500, "sommerfeld_coefficient_with_phonon_enhancement_mJ_per_K2_per_mol_of_formula_units": 5.5, "states_of_both_spins_at_fermi_level_per_eV_per_atom": 0.27, "plasma_energy_eV": 4.3, "root_mean_square_fermi_speed_1e6_m_per_s": 0.7, "coupling_weighted_logarithmic_mean_phonon_energy_meV": 5.3, "coupling_weighted_root_mean_square_phonon_energy_meV": 7.7, "lambda_times_mean_square_phonon_energy_meV2": 24, "phonon_energy_below_which_half_of_lambda_lies_meV": 4.3, "highest_phonon_energy_meV": 28}, "measured": ["Measured: superconducting temperature 0.38 K (AuBe5 type)."], "ground_state": {"method": "r²SCAN", "program": "our DFT code", "energy_above_hull_meV_per_atom": 1, "magnetic_order": "none"}, "notes_on_the_results": {"notes": ["The values aren't for the structure given, but for the one to which it relaxes again in PBEsol without spin–orbit coupling, where its volume is 2.9% smaller.", "The anisotropic transition temperature is from equations that let the gap vary over the Fermi surface, and follow the density of states away from the Fermi level. At a quarter of that temperature, the middle 90% of the states at the Fermi level have gaps of 0.015 to 0.021 meV, a spread of 35% of their mean. With a transition under 1 K, that spread is unsure, and isn't among the values.", "With an eighth of the points on the mesh for the Fermi surface, λ comes out within 1%, and the transition within 0.1 K. The full mesh's density of states is within 3% of the converged one. The phonons' own mesh wasn't refined. At q = (0.5, 0.5, 0.5) in the reciprocal axes of the cell that is given, where a distortion would double the primitive cell, the phonons are merely interpolated, so an instability there could be missed.", "The remaining notes are on the crystal's structure and ground state.", "Only estimates put some other structures of this formula higher, so one may still be lower. They rest partly on a stored DFT result in VASP's r²SCAN+rVV10, shifted by a fit to the scale of our DFT code's r²SCAN, and partly on a structure that a learned potential relaxed, and DFT didn't."]}, "run_times": {"this_property": ["Our DFT code, PBEsol single point, 2 runs (6 atoms): 5 s (4×4×4 k-mesh) and 6 s (9×9×9 k-mesh) on 4 vCPUs (AMD EPYC).", "Our DFT code, PBEsol relaxation (6 atoms, 7×7×7 k-mesh, 5 steps): 12 s on 4 vCPUs (AMD EPYC).", "Our DFT code, PBEsol+SOC DFPT electron–phonon coupling with its ground state, Boltzmann resistivity and Eliashberg equations (6 atoms, 128 k-points, 16-point q-mesh, 3,456-point fine k- and q-mesh): 21 min on 60 vCPUs (Intel Xeon).", "Together these used 21 vCPU-hours."]}}